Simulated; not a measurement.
{"formula": "CrRhAl2", "space_group": "Fm-3m", "property": "optical response and colour of a metal", "method": {"name": "r²SCAN", "program": "dft", "known_error": "In our tests on 21 metals, its reflectance near 633 nm missed the measured one by 4 percentage points in the median, but by 19 to 28 in copper, TiN and AuAl₂, and in an earlier test by 38 in VN."}, "notes": ["The spectrum is that of independent particles, without local fields or spin–orbit coupling. The free electrons' damping isn't calculated, but taken as 0.1 eV. The transitions between bands are smeared by 0.1 eV, and their lifetimes, which would smooth peaks and dips, are left out.", "A reflectance is a flat surface's at normal incidence, and the colour is that of its mirror reflection in daylight. They and ε are means over polarisations. The film is free-standing and has that mean ε, and the sunlight is AM1.5G. The sphere is far smaller than the wavelength, and a value for a range is a mean over photon energy.", "These are the figures of the magnetic order that is given, and can change much with that order. The plasma energy and colour can be far off if the moments are false.", "The lowest plasmon is taken as the first energy at which ε₁ rises through zero with an ε₂ under 2, or under 5 if that zero is sharp. The strongest peak of energy loss can lie far higher. Over 8 eV ε₁ often grazes zero, so the plasmon can be many eV wide, and another zero could have counted. Its energy hasn't been tested against measurement.", "The remaining notes are on the crystal's structure and ground state.", "r²SCAN puts the magnetic metals Cr, Fe and Co too low in energy beside many of their compounds, so one that has been made can seem unstable, most of all where that element is among its competing phases.", "r²SCAN can give a metal moments that are too large, or that the real one lacks, and can choose the wrong order."], "values": {"unscreened_plasma_energy_of_free_electrons_eV": 4.0, "lowest_plasmon_eV": 19.03, "interband_onset_eV": null, "reflectance_percent": {"450 nm": 40, "550 nm": 41, "633 nm": 40, "650 nm": 41}, "permittivity_at_633_nm": {"ε1": 6.0, "ε2": 12}, "interband_ε2": {"0.5 eV": 16, "0.75 eV": 15, "1 eV": 17, "1.25 eV": 15, "1.5 eV": 14, "2 eV": 12, "3 eV": 11, "5 eV": 8.6}, "colour_CIELAB": {"L*": 70, "a*": -1, "b*": 0, "C*": 1}, "sunlight_absorbed_by_an_opaque_piece_percent": 54, "daylight_through_a_10_nm_film_percent": 33, "absorption_of_a_small_sphere_in_water_um2_per_um3": {"400 to 700 nm": 15, "700 to 1350 nm": 7.7}, "mean_interband_ε2_from_800_to_2500_nm": 16}, "structure": {"cell": {"a": 6.03}, "sites": [["Cr", "4a", 0, 0, 0], ["Rh", "4b", 0.5, 0.5, 0.5], ["Al", "8c", 0.25, 0.25, 0.25]], "relaxed_in": "r²SCAN", "starting_structure": "a calculated one from the Alexandria database"}, "ground_state": {"method": "r²SCAN", "program": "dft", "energy_above_hull_meV_per_atom": 26, "magnetic_order": "ferromagnetic"}, "notes_on_the_results": {"notes": ["The mean ε₁ first rises through zero at 0.94 eV, but with an ε₂ of 19 that is too damped to count as a plasmon. The lowest zero that is sharp, or has little loss, is the plasmon at 19.03 eV.", "The mean ε₂ of the transitions between bands is already over 1 at 0.3 eV, the lowest energy that is looked at, so no onset is given. A clear window, in which it stays under 1 just above the plasmon, is looked for only where the plasmon lies under 5 eV.", "The absorption of a small sphere of it in water has no strong, clear peak between 0.5 and 5 eV, but rises to 40 μm² per μm³ by 5 eV. The sphere's plasmon needs ε₁ near −3.5 and a small ε₂."]}, "run_times": {"this_property": ["r²SCAN single point with independent-particle optics (4 atoms, 16×16×16 k-mesh, 49 bands, k·p interpolation between the k-points, spin-polarised): 37 s on 4 vCPUs (AMD EPYC)."]}}